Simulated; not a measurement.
{"formula": "InIr3Te5", "space_group": "P2/m", "property": "relaxed structure and formation energy", "method": {"name": "r²SCAN", "program": "our DFT code", "known_error": "On compounds other than oxides and halides in our tests, it missed measured formation enthalpies by 0.06 eV per atom and volumes by 1.6% on average. Its competing phases and elements may have used any of our builds. Put on one zero, their energies agreed within 0.13 meV per atom in nine of ten, but about one magnetic run in fifty ended in another state."}, "notes": ["A learned potential took the relaxation's first steps, and DFT finished it. No distortion of lower symmetry was looked for, except any that an order of spins or orbitals brings, so the crystal may be unstable against one.", "The values with spin–orbit coupling rest on a further run, with no atom moved. All the others leave it out. In our tests on six compounds, our DFT code and VASP differed by 0.01 eV per atom on average in the coupling's effect on the formation energy.", "The hull is built from a list of measured and predicted phases of these elements, in the same method. Most of those were relaxed by a learned potential and then loosely by DFT, which in a few left the potential's cell as it was.", "In our tests the cohesive energies of 22 transition metals missed by 0.4 eV per atom on average, and a compound carries its elements' errors in proportion.", "The states at the Fermi level are averaged over about 0.1 eV.", "A label such as Ir1 counts that element's sites, in the structure's order.", "Our list of phases has no other structure of this formula, so none was compared."], "structure": {"cell": {"a": 6.47, "b": 4.041, "c": 16.26, "beta": 91.75}, "sites": [["In", "2m", 0.3512, 0, 0.2564], ["Ir", "1a", 0, 0, 0], ["Ir", "1h", 0.5, 0.5, 0.5], ["Ir", "2m", 0.013, 0, 0.6624], ["Ir", "2n", 0.493, 0.5, 0.8413], ["Te", "2m", 0.364, 0, 0.9283], ["Te", "2m", 0.3847, 0, 0.5952], ["Te", "2n", 0.1318, 0.5, 0.4254], ["Te", "2n", 0.135, 0.5, 0.0966], ["Te", "2n", 0.1447, 0.5, 0.7562]], "relaxed_in": "r²SCAN", "before_relaxation": {"source": "a guess, made by putting other elements into another crystal's structure, and relaxing or resizing it with learned potentials", "space_group": "P2/m", "cell": {"a": 6.477, "b": 4.051, "c": 16.295, "beta": 92.3}, "sites": [["In", "2m", 0.3555, 0, 0.2564], ["Ir", "1a", 0, 0, 0], ["Ir", "1h", 0.5, 0.5, 0.5], ["Ir", "2m", 0.0089, 0, 0.6638], ["Ir", "2n", 0.4919, 0.5, 0.841], ["Te", "2m", 0.3659, 0, 0.9283], ["Te", "2m", 0.3854, 0, 0.5954], ["Te", "2n", 0.1306, 0.5, 0.4256], ["Te", "2n", 0.1351, 0.5, 0.0968], ["Te", "2n", 0.1413, 0.5, 0.7568]]}}, "values": {"formation_energy_eV_per_atom": -0.357, "energy_above_hull_meV_per_atom": 0, "cohesive_energy_eV_per_atom": 4.26, "band_gap_eV": 0.0, "states_at_fermi_level_per_eV_per_atom": 0.22, "unenhanced_sommerfeld_coefficient_mJ_per_K2_per_mol_of_atoms": 0.53, "density_g_per_cm3": 10.39, "volume_Å3_per_atom": 23.6, "magnetic_order": "none", "formation_energy_with_spin_orbit_eV_per_atom": -0.338, "band_gap_with_spin_orbit_eV": 0.0, "states_at_fermi_level_with_spin_orbit_per_eV_per_atom": 0.22, "dimensions_of_bonding": 3, "is_polar": false, "nearest_neighbours_Å": {"Ir–Te": 2.58, "In–Ir": 2.74}, "neighbours": {"In": "3 Ir (1 at 2.74 and 2 at 2.78 Å) and 4 Te (1 at 2.91, 2 at 3.55 and 1 at 3.57 Å) [InTe₄, all to one side, with angles of 66, 69, 113 and 145°; 4 more Te at 3.73 to 3.79 Å]", "Ir1 and Ir2": "6 Te at 2.64 to 2.69 Å [IrTe₆ octahedron, angles 81 to 99°]", "Ir3": "5 Te (2 at 2.63, 2 at 2.66 and 1 at 2.67 Å) and 1 In at 2.74 Å", "Ir4": "4 Te (1 at 2.58, 1 at 2.61 and 2 at 2.62 Å) and 2 In at 2.78 Å [IrTe₄, with angles of 90, 96, 101 and 171°]", "Te1, Te3 and Te5": "3 Ir at 2.61 to 2.66 Å and 1 Te at 2.88 to 3.05 Å", "Te2": "3 Ir at 2.67 Å and 1 In at 2.91 Å", "Te4": "3 Ir (1 at 2.58 and 2 at 2.69 Å), 1 Te at 3.05 Å and 2 In at 3.55 Å"}, "lowest_mixture_of_other_formulas": [{"formula": "IrTe2", "space_group": "Pnma", "share_of_atoms": 0.667, "formation_energy_eV_per_atom": -0.346, "structure_is_from": "the Materials Project"}, {"formula": "InTe", "space_group": "P6_3/mmc", "share_of_atoms": 0.222, "formation_energy_eV_per_atom": -0.48, "structure_is_by_analogy": true}, {"formula": "Ir", "share_of_atoms": 0.111}], "energy_above_that_mixture_meV_per_atom": -20}, "notes_on_the_results": {"notes": ["Through its 4 Te, In shares edges with 3 Ir, and corners with 2 In (In–Te–In 69°) and 6 Ir. Through its 4 to 6 Te, each Ir shares edges with 0 to 2 In and 0 to 2 Ir, and corners with 0 to 6 In and 6 to 8 Ir (Ir–Te–Ir 101 to 124°).", "The formation energy is relative to tetragonal In, fcc Ir and trigonal Te.", "The IrTe₂ in the mixture lies 37 meV per atom below a measured form, which is in space group P-3m1 (COD 9009106).", "The relaxed crystal is itself among the listed phases, one built by analogy with a form of SnIr₃Te₅.", "No lower state came from starting with parallel spins.", "Its electrons could fill whole bands, but these overlap the next by at least 1.10 eV."]}, "run_times": {"relaxation_and_ground_state": ["The learned potential PET-MAD, first guess at the structure, which DFT may not use (18 atoms): 12 s on 4 vCPUs (AMD EPYC).", "Our DFT code, r²SCAN single point (18 atoms, 24 k-points, spin-polarised): 33 s on 4 vCPUs (Intel Xeon).", "Our DFT code, r²SCAN single point, 4 runs (18 atoms): from 6 s (84 k-points, light settings) to 35 s (216 k-points) on 16 vCPUs, summing to 73 s.", "Our DFT code, r²SCAN relaxation (18 atoms, 96 k-points, 6 steps): 44 s on 16 vCPUs (Intel Xeon).", "Our DFT code, r²SCAN single point with band energies (18 atoms, 100 k-points, bands at 161 k-points): 62 s on 16 vCPUs (Intel Xeon).", "Our DFT code, r²SCAN single point with density of states (18 atoms, 70 k-points, 560-point k-mesh for the density of states): 17 s on 16 vCPUs (AMD EPYC).", "Our DFT code, r²SCAN+SOC single point with density of states (18 atoms, 70 k-points, 560-point k-mesh for the density of states): 89 s on 16 vCPUs (AMD EPYC).", "Together these used 79 vCPU-minutes."]}}